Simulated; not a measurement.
{"formula": "Ca3WO6", "space_group": "R-3", "property": "point defect", "of": {"defect": "interstitial Ca"}, "method": {"name": "HSE06 supercell at one k-point, with the atoms held where r²SCAN left them after a search in PBEsol, and corrected for its size", "program": "VASP 6.6.1, with our DFT code for the band gap and the permittivities, and pydefect 0.10.1 for the correction"}, "notes": ["Charges from +2 to 0 were calculated, in a supercell of 80 atoms whose images lie 11.0 Å apart. There, at one mean-value k-point, away from Γ, VASP relaxed seven defect structures with PBEsol, and then, with r²SCAN, the best at each charge that the defect held. A relaxation stops, often at its first step in the second functional, once it is predicted to gain under 4 meV more in the first or 8 meV in the second, and that gain is counted. One that runs out of steps may have up to 50 meV left. The size correction (after Kumagai and Oba) uses a static permittivity of 12.3 to 14.2 by axis.", "Only its likeliest places were calculated, so a lower one may have been missed.", "The remaining notes are on the crystal's structure and ground state.", "In a wide-gap oxide of Ti, V, Nb, Ta, Mo or W, the gap in r²SCAN is typically 0 to 15% below the measured edge of absorption, by our tests."], "caution": "Some of these results are doubtful; see the notes after them.", "values": {"stable_charges": null, "transition_levels": null}, "structure": {"cell": {"a": 9.358, "c": 10.968}, "sites": [["Ca", "18f", 0.0415, 0.2697, 0.2057], ["W", "3a", 0, 0, 0], ["W", "3b", 0, 0, 0.5], ["O", "18f", 0.0261, 0.1773, 0.896], ["O", "18f", 0.0275, 0.1852, 0.4039]], "relaxed_in": "r²SCAN", "starting_structure": "a calculated one from the Alexandria database"}, "ground_state": {"method": "r²SCAN", "program": "our DFT code", "energy_above_hull_meV_per_atom": 0, "magnetic_order": "none"}, "notes_on_the_results": {"notes": ["VASP then ran HSE06 on three of the defect's structures and on the perfect cell, with the atoms held. Those are the states that were stable in r²SCAN or might become so, and the hybrid hasn't tested any other charge. The valence-band top is the perfect cell's highest level, moved by r²SCAN's step from its k-point to the true top, and the gap of 4.9 eV is HSE06's by our DFT code. These values leave out spin–orbit coupling, which narrows the ground state's gap by 0.07 eV.", "Its levels in HSE06 aren't settled, since not every run finished soundly.", "Counting from the valence-band top, the study from r²SCAN's energies, in the same gap, has (+2/+1) at 3.73 eV; (+1/0) at 4.56 eV.", "These further numbers aren't settled. By HSE06's own states, at +2 and +1, (+2/+1) lies 1.24 eV below the conduction-band bottom."], "on_the_method": {"known_error": "This sort of defect wasn't checked systematically, but donors' levels deeper than 0.1 eV were 0.3 eV from measured ones on average, and anion vacancies' 0.5 eV."}}, "run_times": {"this_property": ["Our DFT code, r²SCAN single point (20 atoms, 54 k-points): 12 s on 4 vCPUs (AMD EPYC).", "Our DFT code, HSE06 single point with band energies (20 atoms, 3×3×3 k-mesh, bands at 2 k-points): 48 s on 16 vCPUs (AMD EPYC).", "Our DFT code, r²SCAN single point with band energies (20 atoms, 81 k-points, bands at 4 k-points): 12 s on 4 vCPUs (AMD EPYC).", "Our DFT code, r²SCAN DFPT Γ-point phonons, permittivity and Born charges with their ground state (20 atoms, 54 k-points, further k-points of its own for the field's response): 42 s on 16 vCPUs (AMD EPYC).", "pydefect, finite-size charge corrections, 9 runs: 2 to 4 s each on 4 vCPUs, summing to 25 s.", "Its runs, timed or not, include those on the perfect crystal, and the semilocal search for the defect's structures."]}}